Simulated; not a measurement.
{"formula": "NaSm2IrO6", "space_group": "P2_1/c", "property": "electric field gradients and quadrupole couplings", "method": {"name": "r²SCAN", "program": "our DFT code", "known_error": "These runs use our DFT code's usual PAW data, as the ground state did."}, "notes": ["The gradients are for atoms at rest. Vzz is the tensor's principal value of largest size. A coupling is the size of eQVzz/h, for the isotope's tabulated quadrupole moment Q (Stone, IAEA, INDC(NDS)-0833, 2021). A site's number counts its element's sites in the structure's order.", "Spin–orbit coupling is left out, which can move the gradients at and beside Ir. In our tests it moved some heavy elements' by next to nothing, and Bi's in Bi₂Se₃ by over half.", "The gradients are those of the magnetic state, whose order, uneven filling of the orbitals or slight distortion can give a site a gradient or an asymmetry that the structure's symmetry forbids. Where it makes a site's atoms differ, the largest is given. An NQR line leaves out the hyperfine field of that order, which would split it.", "The gradient at Ir depends on how its open d shell is filled, which spin–orbit coupling, left out here, can change. In our tests on four salts of Fe with nearly degenerate d orbitals, the splittings were mostly 1.6 to 3 times too large.", "Any hyperfine field from the 4f moments of Sm is left out.", "The remaining notes are on the crystal's structure and ground state.", "Sm is calculated as trivalent, with its 4f electrons held in the core, so their moment and levels are left out. Its PAW file is pslibrary's, regenerated with an added f projector that was set by agreement with VASP.", "Sm's empty 4f level may really lie below the conduction band, and narrow the gap.", "The ground state's values with spin–orbit coupling are our DFT code's without it, plus the changes that VASP finds in r²SCAN, since our DFT code can't add it with our PAW files that hold 4f electrons in the core.", "The magnetic orders were compared without spin–orbit coupling, which is strong on Ir, and can change which is lowest.", "r²SCAN can choose the wrong magnetic order, or give one to a crystal that really has none."], "caution": "The crystal's structure or ground state is in some doubt; see the notes after the results.", "values": {"sites": {"Na": {"Vzz_1e21_V_per_m2": 1.04, "asymmetry": 0.44, "isotope": "23Na", "quadrupole_coupling_size_MHz": 2.63, "highest_NQR_line_MHz": 1.35}, "Sm": {"Vzz_1e21_V_per_m2": null}, "Ir": {"Vzz_1e21_V_per_m2": 28.6, "asymmetry": 0.2, "Vzz_axis": "towards a neighbouring O", "isotope": "191Ir", "quadrupole_coupling_size_MHz": 564, "highest_NQR_line_MHz": 284}, "O1": {"Vzz_1e21_V_per_m2": 7.74, "asymmetry": 0.25, "isotope": "17O", "quadrupole_coupling_size_MHz": 4.79, "highest_NQR_line_MHz": 1.42}, "O2": {"Vzz_1e21_V_per_m2": 6.27, "asymmetry": 0.44, "isotope": "17O", "quadrupole_coupling_size_MHz": 3.88, "highest_NQR_line_MHz": 1.12}, "O3": {"Vzz_1e21_V_per_m2": 8.25, "asymmetry": 0.23, "isotope": "17O", "quadrupole_coupling_size_MHz": 5.1, "highest_NQR_line_MHz": 1.52}}}, "structure": {"cell": {"a": 5.448, "b": 5.865, "c": 9.416, "beta": 123.02}, "sites": [["Na", "2a", 0, 0, 0], ["Sm", "4e", 0.2219, 0.0755, 0.7432], ["Ir", "2d", 0.5, 0, 0.5], ["O", "4e", 0.1446, 0.1739, 0.4447], ["O", "4e", 0.2752, 0.7203, 0.4319], ["O", "4e", 0.3878, 0.0523, 0.2633]], "relaxed_in": "r²SCAN", "starting_structure": "a measured one from the Crystallography Open Database"}, "ground_state": {"method": "r²SCAN", "program": "our DFT code", "energy_above_hull_meV_per_atom": 5, "magnetic_order_without_4f_moments": "antiferromagnetic"}, "notes_on_the_results": {"notes": ["In 10²¹ V/m², Vzz comes out as −16.5 (asymmetry 0.70) at Sm. That isn't given as a value, since the 4f electrons are frozen as a round shell, which leaves out their own gradient.", "By Löwdin's projections in our DFT code, Ir's d orbitals hold 6.76 electrons, and dxy + dx²−y² − (dxz + dyz)/2 − dz² is +0.49, with z along the axis of Vzz. These counts move charge from anions to cations, so they compare only between sites with like neighbours, and to about 0.03 electron. A positive imbalance makes Vzz more positive, but uneven p orbitals, which aren't counted, often outweigh it.", "The gradient at Ir is less sure than the known error says.", "The remaining notes are on the crystal's structure and ground state.", "The ground state's band edges weren't searched for again with spin–orbit coupling, so its gap with that may be too wide.", "Without a U, the gap in r²SCAN of a compound with moments on an open d shell can be several times too narrow.", "By the formula's charges, its Ir has four 5d electrons, and in an octahedron spin–orbit coupling usually leaves such an ion with no moment (J = 0). So the real crystal may well have no moments on Ir, and no order of them. In our tests K₂OsBr₆ and Ba₂YIrO₆ kept their moments even with the coupling, though both are really non-magnetic (Warzanowski et al., doi:10.1103/PhysRevB.108.125120, 2023; and Hammerath et al., arXiv:1707.06027, 2017)."]}, "run_times": {"this_property": ["Our DFT code, r²SCAN single point with electric field gradients (40 atoms, 80 k-points, spin-polarised): 54 s on 16 vCPUs (Intel Xeon).", "Our DFT code, r²SCAN single point (40 atoms, 80 k-points, spin-polarised): 64 s on 16 vCPUs (AMD EPYC).", "Together these used 31 vCPU-minutes."]}}